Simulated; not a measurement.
{"formula": "Sr2MgZn4Si3", "space_group": "P-4m2", "property": "orbital make-up of the electronic states", "method": {"name": "r²SCAN, with Löwdin's projections of the states", "program": "our DFT code", "known_error": "In our tests on 61 crystals, our DFT code and VASP agreed within 0.05 eV on a centre and 1 point on a share nine times in ten, but another choice of orbitals often changes a share by 10 to 60% of itself, and typically moves a centre by 0.1 eV, or by 0.3 for an early metal's d and 0.7 for a metal's p."}, "notes": ["Our DFT code projects the states on free atoms' orbitals, made orthogonal by Löwdin's method, and our own script averages over energy, so counts and shares are approximate.", "A shell's centre is the mean energy of the middle 80% of its filled states, over all its element's atoms, and its marks are the means around their 10% and 90% points. Its count includes its share of the bonds, so a formally empty shell has one too.", "In our tests against measurement (in arXiv:1505.05245 and arXiv:2007.11150), r²SCAN put the d states of Zn and Cd 1.6 to 3.2 eV too high.", "Energies are from the Fermi level, and states are counted down to −17 eV. A shell may have gaps between its marks, so its centre is a mean and needn't be a level. Weight in a distant band can pull a mark far out, and the centre too.", "Densities of states are of both spins, and are converged to about 5%, except beside narrow peaks and in dips. Those at the Fermi level are averaged over about 0.1 eV, so beside a steep edge they take in its tail.", "The rest of the states lies in shells that aren't named, such as most elements' outer s, or in no orbital, as between the atoms. Most metals' empty p shells aren't projected on, so their neighbours' counts and shares take in part of that weight.", "The empty d shell of Sr is projected on for the shares, and not for the counts.", "The d shell of Sr is wide enough to take in part of the neighbours' states, so its weight at the Fermi level can be too high."], "values": {"filled_shells": {"Zn 3d": {"electrons_per_atom": 10.0, "centre_eV": -7.69, "lower_mark_eV": -8.0, "upper_mark_eV": -7.4}, "Si 3p": {"electrons_per_atom": 4.1, "centre_eV": -2.76, "lower_mark_eV": -6.0, "upper_mark_eV": -0.9}}, "states_at_the_fermi_level_per_eV_per_atom": 0.25, "mean_states_per_eV_per_atom_in_ranges_from_the_fermi_level": {"−1.5 to 0 eV": 0.34, "−0.3 to 0 eV": 0.25, "0 to 0.3 eV": 0.19, "0 to 1.5 eV": 0.25}, "shares_at_the_fermi_level_percent": {"Si 3p": 37, "Sr 4d": 28, "Zn 3d": 2, "the rest": 33}, "states_at_the_fermi_level_per_eV_per_atom_of_its_element": {"Sr 4d": 0.35, "Zn 3d": 0.011, "Si 3p": 0.3}}, "structure": {"cell": {"a": 4.254, "c": 10.903}, "sites": [["Sr", "2g", 0, 0.5, 0.2638], ["Mg", "1a", 0, 0, 0], ["Zn", "1c", 0.5, 0.5, 0.5], ["Zn", "1d", 0, 0, 0.5], ["Zn", "2g", 0, 0.5, 0.8563], ["Si", "1b", 0.5, 0.5, 0], ["Si", "2g", 0, 0.5, 0.6298]], "relaxed_in": "r²SCAN", "starting_structure": "a calculated one from the Alexandria database"}, "ground_state": {"method": "r²SCAN", "program": "our DFT code", "energy_above_hull_meV_per_atom": 44, "magnetic_order": "none"}, "notes_on_the_results": {"notes": ["Within 1.5 eV of the Fermi level the density of states, per eV and atom and averaged over about 0.1 eV, is highest (0.54) at +1.40 eV. Within 1.5 eV of the Fermi level it is lowest (0.14) at +0.50 eV."]}, "run_times": {"this_property": ["Our DFT code, r²SCAN single point with density of states, 2 runs (10 atoms, 256 k-points, 1,536-point k-mesh for the density of states): 23 to 25 s each on 16 vCPUs (AMD EPYC).", "Of these, the runs added for the analysis of the shells (methods run: r²SCAN) used 6.7 vCPU-minutes.", "Of these, the runs added for the analysis of the Fermi level (methods run: r²SCAN) used 6.1 vCPU-minutes.", "A calculation may also rest on runs that weren't added for it."]}}